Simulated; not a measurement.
{"formula": "Cr2AlC", "space_group": "P6_3/mmc", "property": "the thermal expansion, the Grüneisen parameter, and the volume and bulk modulus when warm", "method": {"name": "quasi-harmonic phonons, starting from the crystal as relaxed in r²SCAN", "program": "The DFT code; the learned potential PET-OMAD; the learned potential PET-MAD; the learned potential PET-OMat", "settings": {"functional": "PBEsol", "axes": false}, "run_in": "PBEsol", "by_quantity": ["bulk modulus: PBEsol, Reuss's bound at 300 K, on the crystal relaxed again in that", "Grüneisen parameter: PBEsol, quasi-harmonic to first order, at 300 K, on the crystal relaxed again in that", "heat capacity: PBEsol, quasi-harmonic to first order, at constant pressure, with the electrons' part, if any, at 300 K, on the crystal relaxed again in that", "linear thermal expansion: PBEsol, quasi-harmonic to first order, at 300 K, on the crystal relaxed again in that; a mean over directions", "mean linear thermal expansion: PBEsol, quasi-harmonic to first order, on the crystal relaxed again in that; a mean over directions"], "in_general": "Phonons at a few wavevectors are calculated with the crystal pulled and pushed, after relaxing it in the chosen functional. Grüneisen's relation gives the expansion, at the volume of 0 K. Further anharmonicity and magnetic disorder are left out. For 50 simple crystals at 300 K, PBEsol and r²SCAN were typically 5–10% off measurement, and one time in ten a quarter off (Adachi, 2009; Corruccini and Gniewek, 1961; others). The DFT code gives the forces and stresses. Our own scripts take the compliance and the phonons by finite differences, and sum over the modes. Learned potentials, on structures that they relaxed, usually guide the choice of wavevectors and swelling.", "caveats": ["Learned potentials only chose its wavevectors and screened its stability.", "This first-order formula was chosen here over the full quasi-harmonic one because it matched measured expansions better, and this crystal may have been among those compared."]}, "values": {"mean_linear_thermal_expansion_at_300_K_by_PBEsol_in_10⁻⁶/K": 7.4, "mean_linear_thermal_expansion_from_300_to_1000_K_by_PBEsol_in_10⁻⁶/K": 8.9, "mean_Grüneisen_parameter_at_300_K_by_PBEsol": 1.45, "thermal_pressure_coefficient_at_300_K_by_PBEsol_in_MPa/K": 4.31, "Reuss_bulk_modulus_at_300_K_by_PBEsol_in_GPa": "192.6 (and 200.5 at 0 K without vibrations)", "heat_capacity_at_constant_pressure_at_300_K_by_PBEsol_in_J/(K·mol_of_atoms)": 19.7, "volume_at_300_K_with_vibrations_by_PBEsol_in_Å³_per_atom": "10.9 (and 10.79 without them)", "mean_linear_thermal_expansion_at_300_K_in_the_full_quasi-harmonic_approximation_by_PBEsol_in_10⁻⁶/K": 7.6, "share_of_the_positive_part_of_the_expansion_at_300_K_that_modes_with_a_negative_Grüneisen_parameter_cancel_by_PBEsol_in_%": 0}, "structure": {"cell": {"a": 2.852, "c": 12.795}, "sites": [["Cr", "4f", "1/3", "2/3", 0.5857], ["Al", "2c", "1/3", "2/3", 0.25], ["C", "2a", 0, 0, 0]], "relaxed_in": "r²SCAN", "starting_structure": "a calculated one from the Materials Project"}, "notes_on_the_results": {"notes": ["Thermal expansion, quasi-harmonic to first order, in the DFT code with PBEsol, after relaxing the crystal again in that method, to 10.79 Å³ per atom. There it has lost its moments, so these are the phonons of another electronic state. The phonons are frozen waves at 2 special wavevectors, in supercells of up to 32 atoms, with the crystal pulled and pushed by up to 0.8%. The wavevectors were chosen by the learned potentials PET-OMAD and PET-MAD, which give 8.9 and 7.1 × 10⁻⁶/K for the mean coefficient, on structures that the potentials relaxed and DFT didn't. In our tests such a set typically missed a denser one's mean coefficient by 1%, and one time in ten by 4%.", "At 300 K the mean linear coefficient is 7.4 × 10⁻⁶/K. The mean coefficient is 2.5 at 100 K, 5.8 at 200 K, 8.2 at 400 K, 8.7 at 500 K, 9.2 at 700 K, 9.7 at 1000 K and 10.0 at 1300 K, and averages 8.9 from 300 to 1000 K. The modes and the stiffness are kept as at 0 K, so a real crystal's coefficient usually rises further when hot.", "At 300 K the coefficient is the mean Grüneisen parameter, 1.45, times the heat capacity, 2.98 J/(K cm³), over three times the bulk modulus, 195.2 GPa by Reuss's bound, all at the volume that zero-point motion gives at 0 K. The first two multiply to the thermal pressure coefficient, by which the pressure rises at fixed volume: 4.31 MPa/K. The full quasi-harmonic approximation, which lets the crystal soften as it swells and here, as a simplification, takes each frequency as a straight line in the strain, gives 7.6 × 10⁻⁶/K, which is no surer.", "The lowest third of the modes, at 216 cm⁻¹ on average and with 67% of their kinetic energy on Cr, have a Grüneisen parameter of 1.45, and add 2.9 × 10⁻⁶/K to the mean coefficient. For the middle third (303 cm⁻¹, 55% on Cr) those are 1.59 and 2.9, and for the highest (610 cm⁻¹, 69% on C) 1.18 and 1.3. In our test, a finer set of wavevectors typically moved such a parameter by under 0.1, but by up to 0.4, and a frequency by up to 6%. The electrons add 0.2 × 10⁻⁶/K to the mean coefficient. No mode at these wavevectors has a negative Grüneisen parameter.", "Zero-point motion changes the static crystal's volume by +0.70%, and warming to 300 K by a further +0.35%, which makes 10.90 Å³ per atom. That takes the bulk modulus from the static crystal's 200.5 GPa to 192.6. The heat capacity at 300 K is 19.5 J/(K·mol of atoms) at constant volume, and 19.7 at constant pressure. Of each, 0.6 is the electrons'.", "The calculated modes' frequencies follow, in cm⁻¹ at the volume of 0 K, with each one's Grüneisen parameter under an even pressure in brackets. At q = (1/4, 0, 1/2), which stands for 50.0% of the zone: 2 × 153 (1.38), 2 × 165 (1.28), 2 × 211 (1.93), 2 × 226 (1.25), 2 × 277 (1.73), 2 × 283 (1.10), 2 × 290 (1.42), 2 × 336 (1.96), 2 × 361 (1.36), 2 × 678 (1.22), 2 × 681 (0.89), 2 × 725 (1.06). At q = (1/4, 1/4, 1/2), which stands for 50.0% of the zone: 2 × 209 (1.15), 2 × 241 (1.54), 2 × 252 (1.50), 2 × 270 (1.61), 2 × 287 (1.59), 2 × 293 (1.00), 2 × 320 (2.18), 2 × 342 (1.83), 2 × 365 (1.23), 2 × 630 (1.37), 2 × 704 (1.06), 2 × 738 (1.04). Here q is in the reciprocal axes of the conventional cell.", "In DFT the crystal is stable at the wavevectors that were calculated, near the volume that zero-point motion gives it, and hasn't been tested elsewhere. The electrons are smeared by 0.25 eV, which can hide an instability that comes from states near the Fermi level. The crystal is stable throughout the zone in the learned potentials PET-OMAD, PET-MAD and PET-OMat, on structures that the potentials relaxed and DFT didn't. Left out are defects, melting and other changes of phase, and any anharmonicity beyond the modes' shift with strain."], "on_the_method": {"caveats": ["The wavevectors were chosen by the learned potentials PET-OMAD and PET-MAD, which give 8.9 and 7.1 × 10⁻⁶/K for the mean coefficient, on structures that the potentials relaxed and DFT didn't. In our tests such a set typically missed a denser one's mean coefficient by 1%, and one time in ten by 4%.", "For the middle third (303 cm⁻¹, 55% on Cr) those are 1.59 and 2.9, and for the highest (610 cm⁻¹, 69% on C) 1.18 and 1.3. In our test, a finer set of wavevectors typically moved such a parameter by under 0.1, but by up to 0.4, and a frequency by up to 6%."]}}, "run_times": {"this_calculation": ["PBEsol single point, 11 runs: from 9 s to 16 s (both of those: 8 atoms, 1,296 k-points) on 4 vCPUs, summing to 2.2 min.", "PBEsol single point, 16 runs: from 13 s (32 atoms, 80 k-points) to 72 s (32 atoms, 96 k-points) on 16 vCPUs, summing to 7.9 min.", "PBEsol relaxation, 2 runs (16 atoms, 216 k-points, spin-polarised, 7 steps): 12 to 34 s each on 16 vCPUs.", "The learned potential PET-OMAD, relaxation, and quasi-harmonic phonons in supercells (8-atom unit cell): 68 s on 4 vCPUs (Intel Xeon).", "The learned potential PET-MAD, relaxation, and quasi-harmonic phonons in supercells (8-atom unit cell): 71 s on 4 vCPUs (Intel Xeon).", "The learned potential PET-OMat, relaxation, and quasi-harmonic phonons in supercells (8-atom unit cell): 71 s on 4 vCPUs (Intel Xeon).", "Together these used 2.7 vCPU-hours."]}}